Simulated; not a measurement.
{"formula": "IrBiAs", "space_group": "P2_1/c", "property": "quasiparticle band gap", "method": {"name": "G₀W₀ from HSE06 with the DFT code's correction for the incomplete basis, without phonons or spin–orbit coupling, but for the values that name the coupling", "program": "The DFT code, with the basis correction from", "known_error": "In our tests on 16 compounds of Ru, Pd, Os or Pt, G₀W₀ from HSE06 with the basis correction and the self-energy's diagonal alone missed 11 measured band gaps by 0.3 eV on average (by 53% in the median) and by 0.7 at worst, and was too wide in 10 and too narrow in 1. It lay from 0.14 eV above to 1.04 eV above the 5 measured optical gaps, which excitons can lower, and differed from them by 27% in the median. Spin–orbit coupling was included in 3 of those tests. No compound of Ir was in those tests. In our tests on nine simple compounds of Tl, Pb or Bi, with an extrapolated basis, G₀W₀ from r²SCAN was 0.3 eV too wide on average with spin–orbit coupling, and a start from HSE06 adds about 0.25 eV."}, "notes": ["For the gap with spin–orbit coupling, each band edge is moved as the coupling moves it in r²SCAN.", "Coordinates of k are in the reciprocal axes of the conventional cell."], "structure": {"cell": {"a": 6.546, "b": 6.465, "c": 6.573, "beta": 113.89}, "sites": [["Ir", "4e", 0.2051, 0.0162, 0.2018], ["Bi", "4e", 0.3464, 0.6293, 0.1345], ["As", "4e", 0.1484, 0.139, 0.8288]], "relaxed_in": "r²SCAN", "starting_structure": "a calculated one from the Alexandria database"}, "values": {"band_gap_eV": 0.34, "gap_type": "indirect", "valence_top_at": "near k = (0.44, 0, −0.26)", "conduction_bottom_at": "near k = (0.42, 0.46, −0.56)", "least_direct_gap_eV": 0.5, "least_direct_gap_at": "near k = (0.58, 0.47, −0.42)", "numerical_error_eV": 0.27, "quasiparticle_weight_at_valence_top": 0.8, "quasiparticle_weight_at_conduction_bottom": 0.79, "gap_between_the_same_states_in_HSE06_eV": 0.36, "gap_between_the_same_states_with_bare_exchange_eV": 3.4, "band_gap_with_spin_orbit_eV": 0.31, "valence_top_with_spin_orbit_at": "near k = (0.6, 0, −0.28)", "conduction_bottom_with_spin_orbit_at": "zone-boundary point k = (0.5, 0.5, −0.5)", "least_direct_gap_with_spin_orbit_eV": 0.42}, "ground_state": {"method": "r²SCAN", "program": "dft", "energy_above_hull_meV_per_atom": 0, "band_gap_eV": 0.19, "band_gap_with_spin_orbit_eV": 0.16, "magnetic_order": "none"}, "notes_on_the_results": {"notes": ["On 32 k-points, with the screening and the empty bands cut off at 100 eV, G₀W₀'s gap is an unconverged 0.71 eV between the final edge states. Extrapolating the mesh, from 12 and 32 points, changes that by −0.01 eV. The DFT code's own correction for the incomplete basis, taken from two further runs on that finer mesh, one without it and one with it and with the program's own choice of bands and screening cutoff, changes it by −0.35 eV. An edge lies between the mesh's points, where the correction is interpolated. The numerical error is about ±0.27 eV, mostly from the basis. The basis's share of that error isn't measured for this crystal, but is taken as 40% of the correction, and at least 0.25 eV.", "The compact d levels of Ir converge very slowly with the basis in GW, so where they form a band edge, the gap rests on the DFT code's correction for that basis, and may be off by a few tenths of an eV. Its accuracy isn't established for Ir, where the error may be larger.", "With the coupling, r²SCAN's least direct gap is 0.31 eV. Its bands are taken not to be inverted, since the states on the gap's two sides don't exchange their weights on the elements.", "As is usual, this G₀W₀ takes only the self-energy's diagonal, and linearises the quasiparticle equation. The weights Z are from the runs without the basis correction.", "The DFT code gives the quasiparticle levels and their correction for the basis, and our own scripts extrapolate them in k-points and interpolate them onto a denser mesh of k-points."]}, "run_times": {"this_property": ["G₀W₀@HSE06 quasiparticle energies with their ground state (12 atoms, 12 k-points, 672 bands, 100 eV screening cutoff): 38 s on 16 vCPUs (Intel Xeon).", "G₀W₀@HSE06 quasiparticle energies with their ground state (12 atoms, 32 k-points, 672 bands, 100 eV screening cutoff): 48 s on 60 vCPUs (Intel Xeon).", "r²SCAN single point with band energies, 3 runs (12 atoms): from 12 s (96 k-points, bands at 4 k-points) to 19 s (96 k-points, bands at 10 k-points) on 4 vCPUs (Intel Xeon), summing to 44 s.", "G₀W₀@HSE06 quasiparticle energies without the basis correction, with their ground state (12 atoms, 32 k-points, 672 bands, 100 eV screening cutoff): 12 min on 4 vCPUs (Intel Xeon).", "G₀W₀@HSE06 quasiparticle energies with the basis correction, with their ground state (12 atoms, 32 k-points, 446 bands, 100 eV screening cutoff): 8.0 min on 4 vCPUs (Intel Xeon).", "r²SCAN+SOC single point with band energies, 2 runs (12 atoms, 64 k-points): 29 s (bands at 9 k-points) and 34 s (with a search for the band edges over many further k-points) on 16 vCPUs (Intel Xeon).", "Together these used 2.6 vCPU-hours."]}}